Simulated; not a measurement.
{"formula": "ZrVSi", "space_group": "P4/nmm", "property": "surface energy and work function", "of": {"face": "(0 0 1)", "termination": "Zr, with Si at 0.83 Å beneath it as cut"}, "method": {"name": "r²SCAN on a slab", "program": "dft", "known_error": "In our r²SCAN tests, work functions were 0.2 eV too low on average and up to 0.7 (37 faces of 16 crystals), and five elements' mean surface energies within 21% of measurement; compounds' are untested."}, "notes": ["The surface stress is rough: in our test on one face of a metal, it went from 0.8 to 1.9 N/m with the mesh and the thickness.", "The moments are sizes, for each element's outermost atoms, however deep those lie. Each is within a sphere whose radius is about 0.4 of its atom's shortest bond, so a change in that bond at the face changes the value by that alone.", "The cut breaks 29.6 Zr–Zr (3.30 Å) and 14.8 Zr–Si (2.87 Å) bonds per nm², for the two new faces together.", "The slab is bare and stoichiometric. A learned potential (PET-OMat) chose its cut and starting positions, from which r²SCAN relaxed it. A reconstruction may have been missed, and no other thickness was tried."], "caution": "Some of these results are doubtful; see the notes after them.", "values": {"surface_energy_J_per_m2": 2.09, "work_function_eV": 2.82, "tensile_surface_stress_averaged_over_directions_N_per_m": -0.4, "outer_atoms_move_out_from_slab_middle_A": {"Zr": -0.17}, "moment_within_spheres_of_topmost_atoms_μB": {"V": 0.0}, "their_moment_within_spheres_in_the_crystal_μB": {"V": 0.33}}, "structure": {"origin_choice": 2, "cell": {"a": 3.678, "c": 7.233}, "sites": [["Zr", "2c", 0.25, 0.25, 0.3591], ["V", "2a", 0.75, 0.25, 0], ["Si", "2c", 0.25, 0.25, 0.756]], "relaxed_in": "r²SCAN", "starting_structure": "a measured one from the Crystallography Open Database", "slab": {"atoms": 12, "thickness_A": 14.5, "surface_cell": {"a": 3.68, "b": 3.68, "gamma": 90.0}}}, "ground_state": {"method": "r²SCAN", "program": "dft", "energy_above_hull_meV_per_atom": 0, "magnetic_order": "antiferromagnetic", "kind_of_order_is_decided_in_this_method": false}, "notes_on_the_results": {"notes": ["The slab loses the crystal's weak moments, of up to 0.33 μB, so its energy is counted from the crystal without them. A run can lose moments even where they would lower its energy, so a slab with moments may be lower.", "The remaining notes are on the crystal's structure and ground state.", "The magnetic order is undecided, since the lowest states are too close to rank with confidence. Only some starts reach its moments, and DFT often gives such a metal moments that the real one lacks, so this one's may not be real."]}, "run_times": {"this_property": ["The learned potential PET-OMat, first guess at the structure, which DFT may not use (12 atoms): 7 s on 4 vCPUs (AMD EPYC).", "The learned potential PET-OMat, screening and relaxations of candidate slabs, 3 runs (at most 96 atoms): from 35 s (1 face) to 2.2 min (12 faces) on 16 vCPUs (AMD EPYC), summing to 3.6 min.", "r²SCAN relaxation in a fixed cell, 6 runs (spin-polarised, cell with vacuum): from 40 s (12 atoms, 100 k-points, 5 steps) to 6.9 min (48 atoms, 30 k-points, 6 steps) on 16 vCPUs (AMD EPYC), summing to 19 min.", "r²SCAN single point, 3 runs (12 atoms): from 23 s (225 k-points, cell with vacuum) to 2.5 min (1,200 k-points, spin-polarised) on 4 vCPUs, summing to 3.6 min.", "r²SCAN single point, 6 runs: from 17 s (12 atoms, 1,125 k-points) to 6.7 min (48 atoms, 60 k-points, spin-polarised, cell with vacuum) on 16 vCPUs, summing to 15 min.", "Together these used 10 vCPU-hours.", "These runs were for 5 cuts of its faces together."]}}